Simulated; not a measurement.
{"formula": "Ba2Pd3Sn5", "space_group": "Ibam", "property": "plasma frequency and Fermi velocity", "method": {"name": "r²SCAN", "program": "The DFT code and BoltzTraP2 26.3.1", "known_error": "In our tests on 28 metals, its plasma frequencies missed the measured ones by 13% in the median and were mostly too high, most of all in the magnets Fe and FeSn, at 1.7 and 2.6 times the measured."}, "notes": ["BoltzTraP2 interpolated the bands from 4017 irreducible k-points. The sums over the Fermi surface are at 300 K, without spin–orbit coupling. The plasma frequency is Drude's, unscreened. All electrons are taken to have one mean free path λ, which isn't calculated. Correlations that make electrons heavier are left out."], "structure": {"cell": {"a": 11.296, "b": 13.393, "c": 6.755}, "sites": [["Ba", "8j", 0.2423, 0.3667, 0], ["Pd", "4a", 0, 0, 0.25], ["Pd", "8j", 0.1157, 0.6287, 0], ["Sn", "4b", 0.5, 0, 0.25], ["Sn", "8g", 0, 0.245, 0.25], ["Sn", "8j", 0.1451, 0.1033, 0]], "relaxed_in": "r²SCAN", "starting_structure": "a calculated one from the Alexandria database"}, "values": {"plasma_frequency_eV": 3.35, "rms_fermi_velocity_1e5_m_per_s": 5.34, "resistivity_times_mean_free_path_1e-16_ohm_m2": 24.8, "lowest_plasma_frequency_eV": 3.02, "highest_plasma_frequency_eV": 3.53, "resistivity_times_mean_free_path_along_best_axis_1e-16_ohm_m2": 22.6, "resistivity_times_mean_free_path_along_worst_axis_1e-16_ohm_m2": 30.8}, "ground_state": {"method": "r²SCAN", "program": "dft", "energy_above_hull_meV_per_atom": 3, "magnetic_order": "none"}, "notes_on_the_results": {"notes": ["The plasma frequency is 3.53 eV along b, 3.47 along c and 3.02 along a, with a root mean square of 3.35. On their own k-mesh, these sums have 0.39 states per eV and atom at the Fermi level.", "The resistivity times λ is 22.6 × 10⁻¹⁶ Ω m² along b, 22.6 along c and 30.8 along a, with a harmonic mean of 24.8."]}, "run_times": {"this_property": ["r²SCAN single point with band energies, 16 runs (20 atoms, 96 k-points): from 21 s (bands at 31 k-points) to 3.6 min (bands at 804 k-points) on 16 vCPUs (Intel Xeon), summing to 27 min.", "BoltzTraP2, band interpolation and Boltzmann transport, 5 runs (20 atoms): from 2 s (7 bands, 31 irreducible k-points) to 12 s (8 bands, 1,408 irreducible k-points) on 4 vCPUs (AMD EPYC), summing to 25 s.", "BoltzTraP2, band interpolation and Boltzmann transport (20 atoms, 8 bands, 4,017 irreducible k-points): 70 s on 32 vCPUs (AMD EPYC).", "Together these used 7.8 vCPU-hours."]}}